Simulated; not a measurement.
{"formula": "Ti6PdGe", "space_group": "Pm-3", "property": "phonon-limited electrical resistivity", "method": {"name": "An attempt at harmonic phonons and their coupling to each spin's electrons by linear response in PBEsol, without spin–orbit coupling", "program": "dft", "known_error": "It leaves out magnons and disorder of the spins, and in our tests it gave 0.24 to 0.79 times the measured resistivities of seven magnets that are ordered at 300 K, and Fe's current a polarisation of 21%, against 77% measured in a film (arXiv:2412.20531)."}, "notes": ["It's in PBEsol since we don't run r²SCAN's linear response on magnets."], "caution": "The crystal's structure or ground state is in some doubt; see the notes after the results.", "values": {"resistivity_300K_microohm_cm": null}, "structure": {"cell": {"a": 5.038}, "sites": [["Ti", "6f", 0.2462, 0, 0.5], ["Pd", "1a", 0, 0, 0], ["Ge", "1b", 0.5, 0.5, 0.5]], "relaxed_in": "r²SCAN", "starting_structure": "a calculated one from the Alexandria database"}, "ground_state": {"method": "r²SCAN", "program": "dft", "energy_above_hull_meV_per_atom": 21, "magnetic_order": "ferromagnetic", "kind_of_order_is_decided_in_this_method": false}, "notes_on_the_results": {"notes": ["No value is given. PBEsol loses its moments, so the response would be of another state than the ground state's. Either state may be the real one.", "The remaining notes are on the crystal's structure and ground state.", "The magnetic order is undecided, since the lowest states are too close to rank with confidence. DFT often gives a metal weak moments that the real one lacks, so this one's may not be real."]}, "run_times": {"this_property": ["PBEsol single point, 3 runs (8 atoms): from 7 s (5×5×5 k-mesh, spin-polarised) to 20 s (686 k-points, spin-polarised) on 4 vCPUs (Intel Xeon), summing to 38 s.", "PBEsol relaxation (8 atoms, 432 k-points, 5 steps): 15 s on 4 vCPUs (Intel Xeon).", "Together these used 3.5 vCPU-minutes."]}}